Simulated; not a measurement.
{"formula": "Cu11As3", "space_group": "Amm2", "property": "electric field gradients and quadrupole couplings", "method": {"name": "r²SCAN", "program": "dft", "known_error": "In our tests on 74 crystals, 83 quadrupole couplings of various elements lay typically 10% from the measured ones, and within 25% four times in five, though small ones can be far off."}, "notes": ["The gradients are for atoms at rest. Vzz is the tensor's principal value of largest size. A coupling is the size of eQVzz/h, for the isotope's tabulated quadrupole moment Q (Stone, IAEA, INDC(NDS)-0833, 2021). A site's number counts its element's sites in the structure's order."], "caution": "Some of these results are doubtful; see the notes after them.", "values": {"sites": {"Cu1": {"Vzz_1e21_V_per_m2": 0.39, "asymmetry": 0.1, "Vzz_axis": "along a", "isotope": "63Cu", "quadrupole_coupling_size_MHz": 2.07, "highest_NQR_line_MHz": 1.04}, "Cu2": {"Vzz_1e21_V_per_m2": 1.08, "asymmetry": 0.1, "Vzz_axis": "along its bonds to As and Cu", "isotope": "63Cu", "quadrupole_coupling_size_MHz": 5.74, "highest_NQR_line_MHz": 2.88}, "Cu3": {"Vzz_1e21_V_per_m2": -2.24, "asymmetry": 0.17, "Vzz_axis": "along a", "isotope": "63Cu", "quadrupole_coupling_size_MHz": 11.9, "highest_NQR_line_MHz": 5.99}, "Cu4": {"Vzz_1e21_V_per_m2": 0.87, "asymmetry": 0.48, "Vzz_axis": "at 68° to its shortest bond (to Cu)", "isotope": "63Cu", "quadrupole_coupling_size_MHz": 4.61, "highest_NQR_line_MHz": 2.39}, "Cu5": {"Vzz_1e21_V_per_m2": -1.31, "asymmetry": 0.82, "Vzz_axis": "along its bonds to As and Cu", "isotope": "63Cu", "quadrupole_coupling_size_MHz": 6.96, "highest_NQR_line_MHz": 3.84}, "Cu6": {"Vzz_1e21_V_per_m2": -2.06, "asymmetry": 0.8, "Vzz_axis": "towards a neighbouring Cu", "isotope": "63Cu", "quadrupole_coupling_size_MHz": 11.0, "highest_NQR_line_MHz": 6.05}, "As1": {"Vzz_1e21_V_per_m2": 3.17, "asymmetry": 0.18, "isotope": "75As", "quadrupole_coupling_size_MHz": 23.8, "highest_NQR_line_MHz": 12.0}, "As2": {"Vzz_1e21_V_per_m2": 3.85, "asymmetry": 0.65, "isotope": "75As", "quadrupole_coupling_size_MHz": 29.0, "highest_NQR_line_MHz": 15.5}}}, "structure": {"cell": {"a": 4.191, "b": 18.333, "c": 4.586}, "sites": [["Cu", "2a", 0, 0, 0], ["Cu", "4d", 0, 0.0715, 0.4873], ["Cu", "4d", 0, 0.2146, 0.4927], ["Cu", "4e", 0.5, 0.0724, 0.1793], ["Cu", "4e", 0.5, 0.1472, 0.6627], ["Cu", "4e", 0.5, 0.2144, 0.1647], ["As", "2b", 0.5, 0, 0.6578], ["As", "4d", 0, 0.1441, -0.0004]], "relaxed_in": "r²SCAN", "starting_structure": "a guess, made by putting other elements into another crystal's structure, and relaxing or resizing it with learned potentials"}, "ground_state": {"method": "r²SCAN", "program": "dft", "energy_above_hull_meV_per_atom": 50, "magnetic_order": "none"}, "notes_on_the_results": {"notes": ["By Löwdin's projections, Cu3's d orbitals hold 9.78 electrons, and dxy + dx²−y² − (dxz + dyz)/2 − dz² is −0.01, with z along the axis of Vzz; Cu5's d orbitals hold 9.79 electrons, and dxy + dx²−y² − (dxz + dyz)/2 − dz² is −0.02, with z along the axis of Vzz; Cu6's d orbitals hold 9.79 electrons, and dxy + dx²−y² − (dxz + dyz)/2 − dz² is −0.02, with z along the axis of Vzz. These counts move charge from anions to cations, so they compare only between sites with like neighbours, and to about 0.03 electron. A positive imbalance makes Vzz more positive, but uneven p orbitals, which aren't counted, often outweigh it.", "At As1 and As2, a coarser mesh of k-points may change the gradient by up to a quarter, or by 0.04 × 10²¹ V/m² where it is small.", "Where the asymmetry is near 1, Vzz's sign and axis say little."]}, "run_times": {"this_property": ["r²SCAN single point with electric field gradients, 2 runs (14 atoms): 80 s (512 k-points) and 93 s (1,152 k-points) on 16 vCPUs (Intel Xeon).", "r²SCAN single point (14 atoms, 512 k-points): 29 s on 16 vCPUs (AMD EPYC).", "Together these used 54 vCPU-minutes."]}}